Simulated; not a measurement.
{"formula": "Zn3P2S8", "space_group": "P-4n2", "property": "relaxed structure and ground state", "method": {"name": "OFR2", "program": "VASP 6.6.1", "in_general": "The crystal is relaxed with density functional theory in VASP, a plane-wave PAW code, using OFR2, a meta-GGA functional that takes the density's Laplacian in place of the orbitals' kinetic energy, with spin. DFT starts from a learned potential's guess (PET-MAD or PET-OMat) where that lies near the starting structure, and from the starting structure too where the guess goes far. A few collinear magnetic orders are tried wherever a moment survives, and the relaxation keeps the starting symmetry unless such an order lowers it. All this is at 0 K, for perfectly ordered crystals, without zero-point energy, spin–orbit coupling, a Hubbard U or long-range dispersion forces. VASP gives the energies, forces and stresses, and our own optimiser moves the atoms and the cell, with the stress corrected for the finite cutoff. In our tests 14 of 17 magnets with up to four atoms gave a result, for 4 to 38 core-hours each, and most larger ones hadn't after three hours on 16 CPUs. Its stress missed its energy's slope by enough to move the volumes of elemental H, Mn and Fe by 4 to 5%, and its forces on Zr were noisy by up to 0.08 eV/Å. Two elements that it doesn't take here converged in it to energies that seem too low by over 0.1 eV per atom, and a compound could do the same.", "caveats": ["In our tests this functional took one or more elements, which it isn't run on, to energies that seem too low by over 0.1 eV per atom. A compound could do the same."]}, "structure": {"cell": {"a": 7.741, "c": 9.086}, "sites": [["Zn", "2a", 0, 0, 0], ["Zn", "4h", 0, 0.5, 0.0158], ["P", "4f", 0.243, 0.257, 0.25], ["S", "8i", 0.0178, 0.7479, 0.8606], ["S", "8i", 0.0291, 0.2343, 0.3761]], "relaxed_in": "OFR2", "starting_structure": "a measured one from the Crystallography Open Database", "before_relaxation": {"space_group": "P-4n2", "cell": {"a": 7.823, "c": 9.053}, "sites": [["Zn", "2a", 0, 0, 0], ["Zn", "4h", 0, 0.5, 0.0191], ["P", "4f", 0.2446, 0.2554, 0.25], ["S", "8i", 0.0216, 0.747, 0.8615], ["S", "8i", 0.0325, 0.234, 0.374]]}}, "values": {"volume_Å3_per_atom": 20.94, "density_g_per_cm3": 3.14, "formation_energy_eV_per_atom": -0.506, "band_gap_eV": 2.38, "least_direct_gap_eV": 2.38, "magnetic_order": "none"}, "measured": ["Measured at an unlisted temperature: a = 7.823 Å and c = 9.053 Å (Jörgens et al., Zeitschrift für anorganische und allgemeine Chemie 628, 1765, 2002; COD 1531661). The relaxed volume is 1.7% smaller. In the measured cell, the relaxed fractional coordinates put every atom within 0.04 Å of its measured place."], "notes_on_the_results": {"notes": ["Relaxed Zn₃P₂S₈: space group P-4n2, 26 atoms in the primitive cell, 20.94 Å³ per atom, 3.14 g/cm³", "Neighbours: Zn1 has 4 S at 2.33 Å [ZnS₄ tetrahedron, angles 107 to 114°]. Zn2 has 4 S (2 at 2.29 and 2 at 2.39 Å) [ZnS₄ tetrahedron, angles 103 to 129°]. P has 4 S (2 at 2.02 and 2 at 2.11 Å). S1 has 1 P at 2.11 Å and 2 Zn at 2.33 and 2.39 Å. S2 has 1 P at 2.02 Å and 1 Zn at 2.29 Å (P–S–Zn 104°). The shortest Zn–Zn distance is 3.87 Å.", "Formation energy: −0.506 eV per atom, from hcp Zn (space group P6_3/mmc), black P (space group Cmce; measured enthalpies usually start from red P or else from white P, which lies higher) and orthorhombic S₈ (space group Fddd).", "Magnetism: no moments survive from a start with parallel spins.", "Band gap (OFR2): 2.38 eV, direct, at Γ."]}, "run_times": {"this_calculation": ["The learned potential PET-MAD, first guess at the structure, which DFT may not use (26 atoms): 10 s on 4 vCPUs (AMD EPYC).", "VASP, OFR2 single point (26 atoms, 8 k-points, spin-polarised, light settings): 12 min on 4 vCPUs (AMD EPYC).", "VASP, OFR2 single point (26 atoms, 36 k-points): 3.7 min on 16 vCPUs (AMD EPYC).", "The learned potential PET-OMat, finite-difference Hessian to precondition DFT's relaxation (26 atoms): 11 s on 4 vCPUs (AMD EPYC).", "VASP, OFR2 relaxation (26 atoms, 8 k-points, 3 steps): 4.8 min on 16 vCPUs (AMD EPYC).", "VASP, OFR2 single point with band energies (26 atoms, 3×3×3 k-mesh, bands at 32 k-points): 7.5 min on 16 vCPUs (AMD EPYC).", "Together these used 5.1 vCPU-hours."]}}